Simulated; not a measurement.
{"formula": "MgRuPtAl", "space_group": "F-43m", "property": "optical response and colour of a metal", "method": {"name": "r²SCAN", "program": "dft", "known_error": "In our tests on 21 metals, its reflectance near 633 nm missed the measured one by 4 percentage points in the median, but by 19 to 28 in copper, TiN and AuAl₂, and in an earlier test by 38 in VN."}, "notes": ["The spectrum is that of independent particles, without local fields or spin–orbit coupling. The free electrons' damping isn't calculated, but taken as 0.1 eV. The transitions between bands are smeared by 0.1 eV, and their lifetimes, which would smooth peaks and dips, are left out.", "A reflectance is a flat surface's at normal incidence, and the colour is that of its mirror reflection in daylight. They and ε are means over polarisations. The film is free-standing and has that mean ε, and the sunlight is AM1.5G. The sphere is far smaller than the wavelength, and a value for a range is a mean over photon energy.", "The lowest plasmon is taken as the first energy at which ε₁ rises through zero with an ε₂ under 2, or under 5 if that zero is sharp. The strongest peak of energy loss can lie far higher. Over 8 eV ε₁ often grazes zero, so the plasmon can be many eV wide, and another zero could have counted. Its energy hasn't been tested against measurement."], "structure": {"cell": {"a": 6.088}, "sites": [["Mg", "4a", 0, 0, 0], ["Ru", "4c", 0.25, 0.25, 0.25], ["Pt", "4d", 0.75, 0.75, 0.75], ["Al", "4b", 0.5, 0.5, 0.5]], "relaxed_in": "r²SCAN", "starting_structure": "a calculated one from the Alexandria database"}, "values": {"unscreened_plasma_energy_of_free_electrons_eV": 6.19, "lowest_plasmon_eV": 8.47, "interband_onset_eV": null, "reflectance_percent": {"450 nm": 46, "550 nm": 55, "633 nm": 54, "650 nm": 53}, "permittivity_at_633_nm": {"ε1": -1.8, "ε2": 18}, "interband_ε2": {"0.5 eV": 28, "0.75 eV": 15, "1 eV": 11, "1.25 eV": 9.9, "1.5 eV": 13, "2 eV": 17, "3 eV": 8.4, "5 eV": 6.4}, "plasmonic_quality_−ε1/ε2_at_633_nm": 0.1, "colour_CIELAB": {"L*": 78, "a*": -1, "b*": 9, "C*": 9}, "sunlight_absorbed_by_an_opaque_piece_percent": 41, "daylight_through_a_10_nm_film_percent": 31, "absorption_of_a_small_sphere_in_water_um2_per_um3": {"400 to 700 nm": 21, "700 to 1350 nm": 8.1}, "mean_interband_ε2_from_800_to_2500_nm": 14}, "ground_state": {"method": "r²SCAN", "program": "dft", "energy_above_hull_meV_per_atom": 75, "magnetic_order": "none"}, "notes_on_the_results": {"notes": ["The mean ε₁ first rises through zero at 1.54 eV, but with an ε₂ of 15 that is too damped to count as a plasmon. The lowest zero that is sharp, or has little loss, is the plasmon at 8.47 eV.", "Up to 8 eV, the mean ε₂ of the transitions between bands has local peaks of 17 at 1.9 eV and 10 at 3.8 eV. It is already over 1 at 0.3 eV, the lowest energy that is looked at, so no onset is given. A clear window, in which it stays under 1 just above the plasmon, is looked for only where the plasmon lies under 5 eV.", "Between 0.5 and 5 eV, a small sphere of it in water absorbs with its most prominent peak at 1.39 eV, where its cross-section for each volume is 12 μm² per μm³ and ε is −3.8 + 12i. By 5 eV that cross-section has risen further, to 63. The sphere's plasmon needs ε₁ near −3.5 and a small ε₂."]}, "run_times": {"this_property": ["r²SCAN single point with independent-particle optics (4 atoms, 1,024 k-points, 53 bands, k·p interpolation between the k-points): 22 s on 4 vCPUs (AMD EPYC)."]}}